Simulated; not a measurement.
{"formula": "FeSnF4", "space_group": "P2_1/c", "property": "magnetic ordering temperature, exchange couplings and magnons", "method": {"name": "r²SCAN+U (U = 2.5 eV on Fe) fit to collinear orders' energies, with a classical Monte Carlo", "program": "The DFT code and UppASD 6.0.2", "known_error": "On oxides and fluorides with a U it was mostly too low, and came within a quarter of the measured ordering temperature for 7 of 9 in our first test but only 1 of 11 in a second, where it gave 0.1 to 2 times the measured one, and it was far too high for a ferromagnetic iodide."}, "notes": ["These values belong to the calculated collinear order, which may well not be the real one, and another order would have others.", "The couplings are from the energies of collinear orders, with the relaxed crystal held. 18 runs were made, in cells of up to 24 atoms. The k-meshes have 27 to 54 points.", "The model leaves out anisotropy, which can hold a collinear order against a small gain.", "The Curie–Weiss temperature is much rougher than an ordering temperature, and can have the wrong sign where couplings compete.", "A coupling's neighbours are the number of such pairs that an atom of its first site has, on average.", "With the same couplings, quantum spins S would have mean-field and Curie–Weiss temperatures (S + 1)/S times as large as these classical ones.", "With a U the couplings and magnons may still be too strong. Classical spins order too low, which can hide that in the temperature.", "The values leave out spin–orbit coupling.", "The remaining notes are on the crystal's structure and ground state.", "In our tests on five chlorides and bromides, the gap in r²SCAN with a U was up to 1.5 eV too narrow. We have tested no fluoride, whose gap may be several eV too narrow.", "r²SCAN+U can choose the wrong magnetic order, or give one to a crystal that really has none."], "caution": "Some of these results are doubtful; see the notes after them.", "values": {"neel_temperature_K": 10, "mean_field_temperature_K": 21, "curie_weiss_temperature_K": -24, "model_keeps_the_order": false, "magnon_bandwidth_meV": null, "mean_spins_with_what_they_induce_μB": {"Fe": 4.0}, "chief_couplings": [{"pair": "Fe–Fe", "distance_Å": 3.93, "neighbours": 4, "spins": "opposed", "J_meV": -1.42}, {"pair": "Fe–Fe", "distance_Å": 5.45, "neighbours": 2, "spins": "parallel", "J_meV": 0.01}, {"pair": "Fe–Fe", "distance_Å": 5.48, "neighbours": 2, "spins": "parallel", "J_meV": -0.09}, {"pair": "Fe–Fe", "distance_Å": 6.62, "neighbours": 4, "spins": "opposed", "J_meV": -0.04}, {"pair": "Fe–Fe", "distance_Å": 7.56, "neighbours": 2, "spins": "parallel", "J_meV": -0.02}, {"pair": "Fe–Fe", "distance_Å": 7.85, "neighbours": 2, "spins": "parallel", "J_meV": -0.08}]}, "structure": {"cell": {"a": 5.449, "b": 5.648, "c": 5.479, "beta": 92.49}, "sites": [["Fe", "2a", 0, 0, 0], ["Sn", "2d", 0.5, 0, 0.5], ["F", "4e", 0.1512, 0.1925, 0.7052], ["F", "4e", 0.3171, 0.6431, 0.6147]], "relaxed_in": "r²SCAN+U (U = 2.5 eV on Fe)", "starting_structure": "a calculated one from the Alexandria database"}, "ground_state": {"method": "r²SCAN+U", "program": "dft", "energy_above_hull_meV_per_atom": 102, "magnetic_order": "antiferromagnetic"}, "notes_on_the_results": {"notes": ["They are fitted to E = −Σ J e·e over pairs of unit vectors, so a positive J favours parallel spins. There are 7 couplings, out to 7.8 Å, which take in those of longer bonds. Of the couplings, 1 is too small to tell from none, and taken as none. The fit has no separate term for 2 bonds within that reach, the shortest at 6.82 Å, so their couplings are either missing or taken in by others. The fit misses the energies by 0.00 meV per spin, where those energies span 5.9 meV per spin.", "All of one atom's couplings add up to: Fe +5.48 meV. In such a sum each counts as positive where it favours this order. In the model, parallel spins lie 5.8 meV per spin above this order, with the structure held.", "Cooled in UppASD, the model ends in another collinear order, 0.02 meV per spin below this order. That gain is 0.7% of the cooled state's energy. In that state the Fe–Fe pairs at 6.62 Å that are opposed in this order have a mean cosine of +1.00, and the Fe–Fe pairs at 7.85 Å that are parallel in this order have a mean cosine of −1.00.", "In a classical Monte Carlo (UppASD) the cooled state orders at 10 K, against 21 K in mean field. That state isn't the collinear order that was calculated, but is nearly level with it and has no net moment either, so its temperatures are taken for the crystal's. In one direction its order has next to no stiffness, since its layers or chains are hardly coupled or since couplings cancel, and a lone layer or chain of such spins never quite orders. So the Monte Carlo's figure is only an estimate: the temperature at which the order spreads across the finite sample that was simulated, or across one of its layers. Whether and where the real crystal orders would depend on its anisotropy and on quantum fluctuations, which are left out.", "The remaining notes are on the crystal's structure and ground state.", "Another structure of this formula, one from Alexandria in space group P-1, lies 84 meV per atom below the crystal."]}, "run_times": {"this_property": ["r²SCAN+U single point, 6 runs (spin-polarised): from 18 s (12 atoms, 54 k-points) to 50 s (24 atoms, 30 k-points) on 4 vCPUs (Intel Xeon), summing to 3.5 min.", "r²SCAN+U single point, 12 runs (24 atoms, spin-polarised): from 12 s to 53 s (both of those: 36 k-points) on 16 vCPUs (Intel Xeon), summing to 4.8 min.", "UppASD, classical Heisenberg Monte Carlo temperature scan with the model's ground state (2 spins and 16 couplings per cell, supercells of some thousands of spins): 77 s on 16 vCPUs (AMD EPYC).", "Together these used 1.8 vCPU-hours."]}}